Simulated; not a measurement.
{"formula": "MgAl4O7", "space_group": "C2/c", "property": "refractive index and optical absorption", "method": {"name": "r²SCAN by independent particles, moved to HSE06's gap, without excitons, local fields, phonons or spin–orbit coupling", "program": "dft", "known_error": "In our tests on 54 crystals with direct gaps over 1.2 eV, it missed the refractive index measured below the gap by 3% on average, while Abbe numbers were about a quarter too high, and absorption near the edge was often only half the measured."}, "notes": ["The onsets share the error of HSE06's gap. In our tests on 19 crystals other than halides to which it gave over 6 eV, HSE06 missed the measured gap, mostly an edge of absorption, by 0.65 eV on average, and was usually too narrow.", "The remaining notes are on the crystal's structure and ground state.", "The gap in r²SCAN is typically 20 to 30% too narrow, by our tests."], "structure": {"cell": {"a": 12.332, "b": 8.647, "c": 5.272, "beta": 105.94}, "sites": [["Mg", "4e", 0, 0.2132, 0.25], ["Al", "8f", 0.1203, 0.4377, 0.7106], ["Al", "8f", 0.1509, 0.0832, 0.8284], ["O", "4e", 0, 0.4599, 0.25], ["O", "8f", 0.1067, 0.2442, 0.6259], ["O", "8f", 0.1079, 0.0785, 0.12], ["O", "8f", 0.1988, 0.4428, 0.0522]], "relaxed_in": "r²SCAN", "starting_structure": "a guess, made by putting other elements into another crystal's structure, and relaxing or resizing it with learned potentials"}, "values": {"refractive_index_at_long_wavelengths": 1.6, "electronic_permittivity": 2.57, "refractive_index_at_589_nm": 1.62, "refractive_index_at_589_nm_by_polarisation": {"at 12° from a": 1.61, "along b": 1.61, "at 28° from c": 1.63}, "birefringence_at_long_wavelengths": 0.015, "birefringence_at_589_nm": 0.016, "abbe_number": 69, "onset_of_direct_absorption_at_1_per_μm_eV": 6.31, "onset_above_band_gap_eV": 0.13, "onset_of_direct_absorption_at_10_per_μm_eV": 7.56, "direct_absorption_at_589_nm_per_μm": 0, "efficiency_of_an_ideal_solar_cell_0.5_μm_thick_by_direct_absorption_percent": 0.0}, "measured": ["Measured on MgAl4O7 (spinel, Fd-3m): refractive index 1.724 (at 589 nm, synthetic, alumina-rich)."], "ground_state": {"method": "r²SCAN", "program": "dft", "energy_above_hull_meV_per_atom": 53, "magnetic_order": "none"}, "notes_on_the_results": {"notes": ["Every transition is moved up by 1.05 eV, which makes the least direct gap 6.17 eV, as in HSE06. That is also its band gap.", "The transition across r²SCAN's least direct gap, at Γ, is allowed: its Kane energy 2|p|²/m is 1.5 eV, as a mean over polarisations.", "Some polarisation reaches 1 per μm at 6.19 eV, and at 6.82 eV all of them do, a spread of 0.63 eV."]}, "run_times": {"this_property": ["HSE06 single point with band energies (24 atoms, 30 k-points, bands at 1 k-point): 82 s on 16 vCPUs (Intel Xeon).", "r²SCAN single point with independent-particle optics, 2 runs (24 atoms, 60 k-points): 12 s (1 k-point for the optics, 42 empty bands) and 3.7 min (63 empty bands) on 4 vCPUs (AMD EPYC).", "Together these used 37 vCPU-minutes."]}}